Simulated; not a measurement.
{"formula": "K2PbNpS4", "space_group": "P2/m", "property": "Bader charges", "method": {"name": "r²SCAN+rVV10, with Bader's analysis of the density", "program": "our DFT code", "known_error": "In our tests on over 100 crystals, our DFT code's and VASP's mean charges of an element differed by 0.01 e in the median, and by about 0.3 e at most, in perchlorates, where our DFT code's match a calculation with all the electrons."}, "notes": ["Sites are numbered by element in the order of the structure's list, and are given only where an element's atoms differ by 0.05 e or more.", "A Bader charge is not an oxidation state: in a salt it's usually smaller, and in an alloy it also counts how the atoms share the space.", "Our own script averages the atoms' charges, and gives any maximum of the density on a bond between two like atoms of a non-metal or metalloid to those atoms.", "The values leave out spin–orbit coupling.", "The remaining notes are on the crystal's structure and ground state.", "A partly filled 5f shell has several states in r²SCAN, and a calculation can end in one that is up to 0.1 eV per atom above the lowest, with another gap and another ranking of the magnetic orders.", "The ground state's moments on neptunium are the spins alone, without the orbital moments that spin–orbit coupling brings. The real moments on neptunium, and their order, may be quite different, or they may vanish.", "r²SCAN puts the filled 5f levels of neptunium too high and the empty ones too low, so the real gap may be much wider than r²SCAN's.", "r²SCAN+rVV10 can choose the wrong magnetic order, or give one to a crystal that really has none."], "structure": {"cell": {"a": 7.297, "b": 4.14, "c": 7.56, "beta": 107.89}, "sites": [["K", "1a", 0, 0, 0], ["K", "1e", 0.5, 0.5, 0], ["Pb", "1f", 0, 0.5, 0.5], ["Np", "1g", 0.5, 0, 0.5], ["S", "2m", 0.2656, 0, 0.7098], ["S", "2n", 0.2838, 0.5, 0.2948]], "relaxed_in": "r²SCAN+rVV10", "starting_structure": "a calculated one from the Alexandria database"}, "values": {"mean_charges_e": {"K": 0.81, "Pb": 1.05, "Np": 2.04, "S": -1.18}, "charges_of_unlike_sites_e": {"S1": -1.15, "S2": -1.2}, "mean_basin_volumes_Å3": {"K": 21.2, "Pb": 24.7, "Np": 19.7, "S": 32.6}}, "ground_state": {"method": "r²SCAN+rVV10", "program": "our DFT code", "energy_above_hull_meV_per_atom": 0, "magnetic_order": "antiferromagnetic"}, "run_times": {"this_property": ["Our DFT code, r²SCAN+rVV10 single point with Bader charges (16 atoms, 84 k-points, spin-polarised): 62 s on 16 vCPUs (Intel Xeon)."]}}